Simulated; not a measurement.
{"material": "amorphous Ca₀.₈La₀.₂O₀.₉₄N₀.₁ on monolayer MoS₂", "family": "amorphous insulators on monolayer channels", "design": {"channel": "MoS2", "host": "Ca", "guest": "La", "share": 0.2, "nitrogen": 0.1}, "what": "one cell of amorphous Ca₀.₈La₀.₂O₀.₉₄N₀.₁", "formula": "Ca42La10N6O48", "method": "Quenched from the melt with the learned potential PET-MAD, which also gave the vibrations, and relaxed with its cell in r²SCAN (our DFT code). The gap with vibrations is from one snapshot, so its difference from the gap at rest is noisy. A gap is at Γ. It passes over one filled level for every 20 anions, and up to as many empty ones that are spread over fewer than ten atoms. The optical permittivity is from r²SCAN in VASP.", "check_against_measurements": {"summary": "This method failed its check, against 20 barriers for holes by photoemission on MoS₂ and WS₂ of one or more layers. A change of insulator was 1.31 eV off (root mean square), where 0.5 was allowed and predicting no change gives 1.28. The values were 1.0 eV off, and the worst, one each of TiO₂ and ZnO, 2.5 eV. Three changes of channel on silica were 0.95 eV off, against 0.57. Six conduction edges by internal photoemission were from 0.4 eV too low to 1.4 eV too high. These figures are from before hydrogen was tethered to the anions in the melt. The channel's gap, which the barrier for electrons subtracts, is unchecked, as are the density, the permittivity and the bonds.", "properties": {}}, "caveats": ["By our own rule, a cell is partly crystallised if its cations' strongest Bragg peak is over half a perfect crystal's. Glassy ones have 0.15 to 0.4 of it, and some lie between.", "The hybrid's gaps of these glasses can miss those of real films by about 2 eV either way. Silica's is 9.9 eV against a measured 8.9 (Afanas'ev and Stesmans, 2000)."], "quench_ps": 13.8, "partly_crystallised": true, "density_g_cm3": 3.659, "optical_permittivity_zz": 3.741, "gap_ev": {"r2scan": 1.903, "hse06": 2.683, "dielectric_dependent_pbe0": 3.518, "dielectric_dependent_pbe0_with_vibrations": 3.163}, "cations": {"Ca": {"anions_around": 5.333, "median_bond_angstrom": 2.4}, "La": {"anions_around": 5.7, "median_bond_angstrom": 2.443}}, "largest_force_left_ev_angstrom": 0.412, "structure_from_learned_potential": {"lattice_angstrom": [[12.316, 0.0, 0.0], [0.0, 12.316, 0.0], [0.0, 0.0, 12.316]], "sites_fractional": [["O", 0.389, 0.1423, 0.6501], ["Ca", 0.6489, 0.4233, 0.0933], ["Ca", 0.031, 0.3617, 0.5264], ["Ca", 0.6407, 0.8955, 0.0843], ["Ca", 0.325, 0.4746, 0.5857], ["Ca", 0.7013, 0.1372, 0.5466], ["O", 0.9637, 0.9171, 0.2076], ["O", 0.0764, 0.1432, 0.4954], ["O", 0.5443, 0.6601, 0.7762], ["O", 0.1024, 0.3906, 0.3614], ["O", 0.5107, 0.4816, 0.9857], ["La", 0.4717, 0.6294, 0.1174], ["Ca", 0.5699, 0.4817, 0.3935], ["Ca", 0.122, 0.9991, 0.1903], ["O", 0.948, 0.3169, 0.7338], ["Ca", 0.9461, 0.8174, 0.7703], ["Ca", 0.9779, 0.8248, 0.0556], ["Ca", 0.1602, 0.9796, 0.4484], ["Ca", 0.3862, 0.9164, 0.2337], ["Ca", 0.9797, 0.5201, 0.3243], ["O", 0.6356, 0.008, 0.9266], ["O", 0.2867, 0.1124, 0.3959], ["O", 0.8848, 0.7391, 0.9244], ["O", 0.7901, 0.522, 0.0141], ["N", 0.377, 0.7988, 0.0856], ["Ca", 0.1544, 0.2294, 0.3096], ["Ca", 0.0338, 0.7698, 0.3028], ["N", 0.9357, 0.5243, 0.5146], ["O", 0.3898, 0.6436, 0.308], ["Ca", 0.1158, 0.3605, 0.7951], ["O", 0.6447, 0.3971, 0.5328], ["O", 0.2042, 0.868, 0.2992], ["Ca", 0.2363, 0.2033, 0.5627], ["La", 0.722, 0.6431, 0.8715], ["O", 0.6091, 0.6414, 0.5053], ["Ca", 0.5949, 0.3353, 0.8393], ["N", 0.9459, 0.7885, 0.4751], ["Ca", 0.5123, 0.283, 0.5728], ["Ca", 0.3112, 0.7605, 0.437], ["O", 0.6175, 0.5555, 0.2316], ["O", 0.1365, 0.6296, 0.3564], ["La", 0.4336, 0.217, 0.3029], ["N", 0.1293, 0.8781, 0.7916], ["Ca", 0.4135, 0.5308, 0.8411], ["Ca", 0.5986, 0.5234, 0.6536], ["O", 0.268, 0.6446, 0.5775], ["O", 0.9125, 0.1497, 0.9431], ["O", 0.2758, 0.9063, 0.5592], ["O", 0.5268, 0.3031, 0.1621], ["Ca", 0.4647, 0.7821, 0.9072], ["Ca", 0.2731, 0.7635, 0.7136], ["O", 0.4179, 0.8883, 0.7635], ["O", 0.6202, 0.7252, 0.0096], ["O", 0.0995, 0.9607, 0.0219], ["O", 0.4631, 0.8716, 0.4004], ["O", 0.1134, 0.7026, 0.0559], ["Ca", 0.8065, 0.3822, 0.6193], ["Ca", 0.9189, 0.1391, 0.3897], ["La", 0.5309, 0.0547, 0.7716], ["Ca", 0.6287, 0.0077, 0.3204], ["Ca", 0.7442, 0.6648, 0.1598], ["La", 0.2718, 0.4772, 0.3076], ["O", 0.1699, 0.1613, 0.7567], ["O", 0.5506, 0.1484, 0.4412], ["Ca", 0.9743, 0.1564, 0.649], ["O", 0.1892, 0.368, 0.6233], ["O", 0.6559, 0.2031, 0.7209], ["O", 0.9222, 0.6537, 0.206], ["La", 0.0582, 0.0491, 0.8676], ["O", 0.4566, 0.4085, 0.7051], ["O", 0.7636, 0.7537, 0.6785], ["Ca", 0.5594, 0.7287, 0.3494], ["Ca", 0.8118, 0.9169, 0.5878], ["Ca", 0.2174, 0.8211, 0.959], ["Ca", 0.7743, 0.0964, 0.8383], ["O", 0.7057, 0.2845, 0.9763], ["O", 0.4058, 0.3892, 0.4379], ["O", 0.8649, 0.2361, 0.5287], ["La", 0.0672, 0.6532, 0.5409], ["N", 0.6239, 0.9682, 0.626], ["O", 0.466, 0.2125, 0.9071], ["O", 0.2891, 0.3086, 0.2167], ["O", 0.3061, 0.674, 0.8719], ["O", 0.7286, 0.4644, 0.7764], ["Ca", 0.3765, 0.3605, 0.053], ["Ca", 0.3407, 0.2656, 0.7905], ["Ca", 0.8924, 0.0898, 0.1177], ["Ca", 0.1966, 0.5505, 0.9702], ["O", 0.489, 0.0591, 0.2025], ["O", 0.0202, 0.143, 0.2352], ["O", 0.7242, 0.0582, 0.1651], ["O", 0.0303, 0.4602, 0.9323], ["N", 0.6793, 0.8196, 0.2483], ["O", 0.901, 0.0039, 0.7338], ["Ca", 0.9569, 0.594, 0.0291], ["Ca", 0.2401, 0.7079, 0.1889], ["O", 0.7896, 0.0194, 0.4308], ["La", 0.5885, 0.1517, 0.0596], ["Ca", 0.8326, 0.8794, 0.3236], ["Ca", 0.2669, 0.9959, 0.7153], ["Ca", 0.4324, 0.0148, 0.5066], ["Ca", 0.8018, 0.6603, 0.5202], ["La", 0.8646, 0.3628, 0.9029], ["La", 0.5686, 0.7945, 0.6363], ["O", 0.2988, 0.5323, 0.1242], ["O", 0.2775, 0.4043, 0.889]]}, "structure_after_r2scan": {"lattice_angstrom": [[12.019, -0.496, -0.178], [-0.496, 12.355, 0.307], [-0.178, 0.307, 12.024]], "sites_fractional": [["O", 0.3521, 0.1677, 0.6265], ["Ca", 0.6672, 0.4515, 0.0792], ["Ca", 0.0162, 0.3773, 0.5416], ["Ca", 0.5699, 0.9057, 0.1017], ["Ca", 0.3067, 0.4924, 0.5311], ["Ca", 0.708, 0.1549, 0.5434], ["O", 0.9254, 0.7872, 0.2106], ["O", 0.0693, 0.098, 0.5539], ["O", 0.5414, 0.7086, 0.7252], ["O", 0.0724, 0.2779, 0.3474], ["O", 0.528, 0.5083, 0.9367], ["La", 0.4716, 0.6404, 0.0626], ["Ca", 0.5123, 0.4826, 0.3232], ["Ca", 0.0935, 0.8693, 0.2453], ["O", 0.946, 0.3409, 0.7136], ["Ca", 0.9903, 0.8241, 0.7685], ["Ca", 0.9965, 0.8276, 0.0327], ["Ca", 0.1121, 0.9423, 0.4741], ["Ca", 0.366, 0.934, 0.2701], ["Ca", 0.8983, 0.4151, 0.3398], ["O", 0.6052, 0.0134, 0.9394], ["O", 0.2804, 0.0752, 0.3625], ["O", 0.9048, 0.7333, 0.9147], ["O", 0.7831, 0.5347, 0.9604], ["N", 0.4029, 0.7912, 0.1572], ["Ca", 0.1551, 0.1177, 0.2267], ["Ca", 0.0139, 0.6358, 0.2592], ["N", 0.931, 0.5361, 0.4924], ["O", 0.4216, 0.619, 0.4165], ["Ca", 0.117, 0.3787, 0.7983], ["O", 0.6119, 0.443, 0.4702], ["O", 0.1966, 0.7841, 0.37], ["Ca", 0.216, 0.2207, 0.4921], ["La", 0.7127, 0.6679, 0.8474], ["O", 0.6871, 0.7312, 0.4867], ["Ca", 0.5778, 0.3848, 0.8091], ["N", 0.9784, 0.8026, 0.5537], ["Ca", 0.4962, 0.3055, 0.5452], ["Ca", 0.343, 0.769, 0.5002], ["O", 0.6048, 0.593, 0.1988], ["O", 0.1482, 0.5421, 0.353], ["La", 0.433, 0.2059, 0.2802], ["N", 0.1597, 0.9012, 0.8554], ["Ca", 0.395, 0.573, 0.7858], ["Ca", 0.5713, 0.5798, 0.5755], ["O", 0.2652, 0.6467, 0.6343], ["O", 0.9139, 0.9838, 0.0091], ["O", 0.2539, 0.9099, 0.5843], ["O", 0.5335, 0.3248, 0.1547], ["Ca", 0.5057, 0.8346, 0.8586], ["Ca", 0.2769, 0.8069, 0.7413], ["O", 0.4528, 0.9358, 0.7119], ["O", 0.6279, 0.7655, 0.9878], ["O", 0.1706, 0.9693, 0.1101], ["O", 0.481, 0.8893, 0.431], ["O", 0.1189, 0.6929, 0.1019], ["Ca", 0.7629, 0.4035, 0.5733], ["Ca", 0.9382, 0.1388, 0.3999], ["La", 0.5463, 0.1061, 0.7708], ["Ca", 0.6405, 0.0235, 0.328], ["Ca", 0.7502, 0.7147, 0.1493], ["La", 0.2087, 0.3943, 0.2585], ["O", 0.1452, 0.1903, 0.802], ["O", 0.5418, 0.1518, 0.4434], ["Ca", 0.9828, 0.1695, 0.6919], ["O", 0.1876, 0.3624, 0.6105], ["O", 0.6369, 0.2727, 0.6692], ["O", 0.8832, 0.5241, 0.1933], ["La", 0.0878, 0.05, 0.9338], ["O", 0.4435, 0.4451, 0.6626], ["O", 0.7849, 0.8074, 0.7181], ["Ca", 0.5624, 0.7488, 0.336], ["Ca", 0.8697, 0.9516, 0.6132], ["Ca", 0.2577, 0.8292, 0.0223], ["Ca", 0.7843, 0.9628, 0.8616], ["O", 0.7069, 0.3138, 0.9505], ["O", 0.3526, 0.3532, 0.3938], ["O", 0.858, 0.2741, 0.4853], ["La", 0.0868, 0.658, 0.5157], ["N", 0.694, 0.0242, 0.6898], ["O", 0.459, 0.2501, 0.8788], ["O", 0.2737, 0.2563, 0.1596], ["O", 0.345, 0.7122, 0.9028], ["O", 0.7317, 0.5268, 0.7089], ["Ca", 0.3886, 0.3577, 0.015], ["Ca", 0.3217, 0.295, 0.7518], ["Ca", 0.8518, 0.9878, 0.1794], ["Ca", 0.2033, 0.5632, 0.9788], ["O", 0.4973, 0.0555, 0.1944], ["O", 0.0108, 0.007, 0.3059], ["O", 0.7456, 0.1262, 0.1937], ["O", 0.0292, 0.4716, 0.9224], ["N", 0.6955, 0.8637, 0.2408], ["O", 0.954, 0.0069, 0.7752], ["Ca", 0.9479, 0.5836, 0.0232], ["Ca", 0.2836, 0.6625, 0.2616], ["O", 0.7894, 0.0087, 0.4534], ["La", 0.6247, 0.1728, 0.0605], ["Ca", 0.827, 0.8349, 0.387], ["Ca", 0.2076, 0.0431, 0.6992], ["Ca", 0.4031, 0.0273, 0.5249], ["Ca", 0.8272, 0.6631, 0.5893], ["La", 0.8457, 0.4055, 0.85], ["La", 0.6151, 0.865, 0.6101], ["O", 0.3134, 0.5215, 0.1333], ["O", 0.2791, 0.4398, 0.8761]]}, "run_times": ["r²SCAN and HSE06 on the channel in our DFT code, 2 runs (3 to 12 atoms): 8 to 30 s each on 16 vCPUs (AMD EPYC, Intel Xeon).", "melt, quench and vibrations of the glass with PET-MAD, 6 runs (106 atoms): 1,030 to 1,549 s each on 4 vCPUs (AMD EPYC, Intel Xeon).", "r²SCAN relaxation of the glass in our DFT code, 6 runs (106 atoms): 311 to 874 s each on 16 vCPUs (AMD EPYC, Intel Xeon).", "levels of the glass in our DFT code, once with HSE06 and twice with dielectric-dependent PBE0, 6 runs (106 atoms): 339 to 764 s each on 16 vCPUs (AMD EPYC, Intel Xeon).", "melt and quench of the film with PET-MAD, 16 runs (135 atoms): 1,023 to 1,934 s each on 4 vCPUs (Intel Xeon).", "relaxation of the sheet on the film with PET-MAD and D3, 16 runs (171 atoms): 200 to 476 s each on 4 vCPUs (AMD EPYC, Intel Xeon).", "r²SCAN+rVV10 relaxation of the stack in our DFT code, 15 runs (171 atoms): 85 to 183 s each on 16 vCPUs (AMD EPYC, Intel Xeon).", "r²SCAN+rVV10 relaxation of the stack in our DFT code, with no result as it stopped with an error, 2 runs: 82 to 107 s each on 16 vCPUs (AMD EPYC)."]}